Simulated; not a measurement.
{"step": "AlH2Cl* → AlH2* + Cl*", "face": "Ni₂Al₃(10-11)", "about": "Part of a network of reactions for the thermal atomic layer deposition of Ni2Al3 on itself. The slab was cut from the crystal at rev-vdW-DF2's lattice (a = 4.023, c = 4.895 Å), and is 8.5 Å thick, with its lowest 56% of atoms held and Al outermost. In rev-vdW-DF2 it had the lowest surface energy of 27 endings of 9 low-index faces that aren't polar, each in its smallest cell, at chemical potentials midway between those of the film's equilibria with its two neighbouring solids. In rev-vdW-DF2's tests of this slab with Cl, CO and an adatom, a finer k-mesh than the energies' moved an energy of adsorption by up to 0.01 eV (0.9%), a wider cell (where the site was the same) by 0.01 eV (0.9%), and more held layers by 0.04 eV (2.9%), where the percentages are of those energies' mean size.", "method": "Plane-wave PAW DFT in our DFT code. rev-vdW-DF2 made the structures and vibrations, from starts that learned potentials proposed, and r²SCAN+rVV10, optB88-vdW and RPBE are single points on those structures. optB88-vdW is close kin to rev-vdW-DF2, so their agreement shows little, and RPBE has no dispersion, so it binds large fragments too weakly. A star marks what is adsorbed. Each fragment is alone in its cell on a clean face, where a film that grows is crowded and rough. Energies are electronic, with no zero-point energy unless they say so. The slab is Al60Ni30, with its lowest 50 atoms held, in a cell of 1.21 nm² by 25 Å, with a dipole correction. Its k-mesh is 2×2 shifted for structures and 3×3 for energies, which are extrapolated from a Gaussian smearing of 0.2 eV. Each energy had a search for lower electronic states. rev-vdW-DF2's also tested for a magnet, and the other methods have spin only where it found one. Wavenumbers are with the slab held still, so by the reduced mass the stretch of a bond to one of its atoms is too low, by up to about half where that atom is much the lighter. Reactants and products are each at their lowest found, and apart, from runs that aren't among those timed here. Free molecules and solids were relaxed in rev-vdW-DF2 too, in cells and meshes of their own, and each method has one cutoff for them and the slab. Atoms count as bonded within 1.22 times the sum of their covalent radii plus 0.1 Å, and hollows of different stacking aren't told apart.", "search": "The learned potential PET-MAD began 18 scans and 40 guesses with the bonds half made, and refined the lowest, which it also tried at 24 other places. Another learned potential climbed from 32 copies of the lowest tops. DFT tried 2 of the lowest paths, and a lower one may exist. Moves between sites and conformers are taken to be faster than the step. One calculator jumped between all these structures, which is the likely cause of any warning on its trajectory's energy.", "known_errors": ["Against 15 barriers of small molecules on Ru, Rh, Ir and NiAl, derived from measurements (three are those of functionals that match molecular beams, one of them RPBE), the mean absolute error was 0.41 eV (46% of the mean size) in rev-vdW-DF2, 0.50 (55%) in r²SCAN+rVV10, 0.35 (39%) in optB88-vdW and 0.16 (18%) in RPBE. On average rev-vdW-DF2 put the 7 from the gas 0.56 eV (77%) too low, the 5 splittings on the surface 0.29 eV (31%) too low and the 3 recombinations 0.28 eV (22%) too high. In rev-vdW-DF2, 29 differences between them of over 0.2 eV (0.87 on average) were 58% off, and 86% had the right sign. So rev-vdW-DF2 missed our pass mark (0.2 eV and 25%, with differences under 50% off and 85% right in sign). RPBE met it. Trends between faces are barely tested. No measured case had a halogen, a precursor or a large ligand, or was on Mo or a silicide.", "In all 26 whole reactions that were checked against tabulated enthalpies (of metal halides, carbonyls and RuO₄), all four methods put the way from the gaseous precursor to the film too far uphill, by a mean 1.6 to 1.9 eV a molecule (47% to 57% of the mean size). Their spread doesn't show this error, and how it's shared among the steps is unknown.", "A random 162 steps were searched again on PET-MAD alone, about three times as hard and from another seed. In rev-vdW-DF2 its top was over 0.1 eV lower (about 14% of a typical barrier) in 24, and that much higher in 11. Only 10 of the lower ones were converged saddles that lead to the products, and those were at most 0.5 eV lower.", "As a test of the program alone, VASP made r²SCAN+rVV10 single points on the same structures for 1099 steps of smaller fragments without spin. Its barriers differed from our DFT code's by a mean 0.004 eV (0.6% of their mean size), and by at most 0.03."], "outcome": "The top is a saddle that was converged on DFT's forces, with a negative curvature along its mode. DFT relaxations from its two sides gave the structures before and after it. Those could stop at 0.05 eV/Å, so either may be a shelf and no true minimum.", "top_above_the_reactants_eV": {"rev-vdW-DF2": 0.21, "r²SCAN+rVV10": 0.13, "optB88-vdW": 0.26, "RPBE": 0.22, "range": "0.13 eV, 63% of their mean size (0.13 eV without RPBE)"}, "top_above_the_free_molecule_eV": {"rev-vdW-DF2": -2.11, "r²SCAN+rVV10": -2.35, "optB88-vdW": -2.1, "RPBE": -1.59, "range": "0.76 eV, 37% of their mean size (0.25 eV without RPBE)", "signs": "agree"}, "reaction_energy_eV": {"rev-vdW-DF2": -0.12, "r²SCAN+rVV10": -0.18, "optB88-vdW": -0.06, "RPBE": -0.1, "range": "0.12 eV, 104% of their mean size (0.12 eV without RPBE)", "signs": "agree"}, "rates": {"about": "By transition-state theory, at kT/h over the highest in free energy of the top and the two sides, with no tunnelling, diffusion or count of equivalent paths. Where two fragments meet, a constant is per site, and is to be multiplied by both coverages. The adsorbate's atoms vibrate harmonically on a rigid slab, with imaginary modes and those under 50 cm⁻¹ raised to that, which understates the entropy of what is loosely bound.", "°C": [200, 300, 400], "forward": {"rev-vdW-DF2_zero_point_change_to_the_top_eV": -0.01, "rev-vdW-DF2_prefactor_over_the_top_at_300_°C_per_s": "3.0e+12", "log10_rate_constant_per_s": {"rev-vdW-DF2": [10.3, 10.7, 11.0], "r²SCAN+rVV10": [11.2, 11.4, 11.6], "optB88-vdW": [9.8, 10.3, 10.6], "RPBE": [10.2, 10.6, 10.9], "range": [1.4, 1.1, 1.0], "range_without_RPBE": [1.4, 1.1, 1.0]}}, "backward": {"rev-vdW-DF2_zero_point_change_to_the_top_eV": -0.01, "rev-vdW-DF2_prefactor_over_the_top_at_300_°C_per_s": "3.2e+12", "log10_rate_constant_per_s": {"rev-vdW-DF2": [9.0, 9.6, 10.1], "r²SCAN+rVV10": [9.3, 9.9, 10.3], "optB88-vdW": [9.3, 9.9, 10.3], "RPBE": [9.2, 9.8, 10.3], "range": [0.3, 0.3, 0.2], "range_without_RPBE": [0.3, 0.3, 0.2]}}, "from_the_gas": {"about": "Of an ideal gas that is trapped at every collision, and then either leaves or takes this step, on 15 sites a nm².", "collisions_per_site_and_s_at_10_Pa": [10000.0, 9100.0, 8400.0], "log10_chance_per_collision": {"rev-vdW-DF2": [0.0, 0.0, 0.0], "r²SCAN+rVV10": [0.0, 0.0, 0.0], "optB88-vdW": [0.0, 0.0, 0.0], "RPBE": [0.0, 0.0, 0.0], "range": [0.0, 0.0, 0.0], "range_without_RPBE": [0.0, 0.0, 0.0]}}}, "in_rev-vdW-DF2": {"apart": {"AlH2Cl*": "Al to 2 Al; Cl to 1 Al; H to 1 Al", "AlH2*": "Al to 4 Al; H to 1 Al (×2)", "Cl*": "Cl to 2 Al"}, "along_the_path": {"before": {"eV_against_the_top_on_the_structures_mesh": -0.04, "parting_Al1–Cl2_Å": 2.71, "bonded": "Al to 4 Al; Cl to 1 Al; H to 1 Al"}, "top": {"eV_against_the_top_on_the_structures_mesh": 0.0, "parting_Al1–Cl2_Å": 3.18, "bonded": "Al to 4 Al; Cl to 1 Al; H to 1 Al"}, "after": {"eV_against_the_top_on_the_structures_mesh": -0.05, "parting_Al1–Cl2_Å": 3.49, "bonded": "Al to 4 Al; Cl to 2 Al; H to 1 Al"}}, "at_the_top": {"bonds_to_the_slab_Å": {"Al1–Al(s)": [2.62, 2.67, 2.73, 2.86], "Cl2–Al(s)": [2.29], "H4–Al(s)": [1.7]}, "own_bonds_Å": {"Al1–H3": 1.58, "Al1–H4": 1.8}, "bader_charge_e": -1.34, "bader_charges_e": {"Al1": 1.05, "Cl2": -0.84, "H3": -0.67, "H4": -0.88}, "work_function_eV": {"clean": 3.87, "with_it": 4.4}, "largest_move_of_a_slab_atom_Å": 0.36, "wavenumbers_cm-1": "44i 89 135 179 240 262 307 477 507 1100 1435 1877", "structure_Å": "Al1 0.00 0.00 1.96; Cl2 1.22 2.92 2.20; H3 0.13 0.09 3.54; H4 -0.86 -1.57 1.78; Al(s) -1.50 1.12 0.06; Al(s) 1.81 -0.84 0.10; Al(s) 1.19 1.88 0.16; Al(s) -0.87 -1.61 0.08"}}, "notes": ["No barrier was sought between the gas and its adsorbed state."], "run_times": ["a search for a fragment's poses with the learned potential PET-MAD (94 atoms): 140 s on 16 vCPUs (AMD EPYC).", "a search for a step's saddles with the learned potential PET-MAD (94 atoms): 1,252 s on 16 vCPUs (AMD EPYC).", "rev-vdW-DF2 search for a saddle and its ends in our DFT code, with the learned potential PET-MAD choosing the steps (94 atoms): 377 s on 16 vCPUs (AMD EPYC).", "rev-vdW-DF2 relaxation of a slab in our DFT code (90 atoms): 31 s on 16 vCPUs (AMD EPYC).", "rev-vdW-DF2 single point on a slab in our DFT code, with a search for lower electronic states, 3 runs (90 to 94 atoms): 43 to 650 s each on 16 vCPUs (AMD EPYC, Intel Xeon).", "r²SCAN+rVV10 single point on a slab in our DFT code, with a search for lower electronic states, 2 runs (90 to 94 atoms): 135 to 189 s each on 16 vCPUs (AMD EPYC, Intel Xeon).", "optB88-vdW single point on a slab in our DFT code, with a search for lower electronic states, 2 runs (90 to 94 atoms): 32 to 51 s each on 16 vCPUs (AMD EPYC).", "RPBE single point on a slab in our DFT code, with a search for lower electronic states, 2 runs (90 to 94 atoms): 35 to 42 s each on 16 vCPUs (AMD EPYC).", "searches for saddles and their ends with a learned potential, and not DFT (94 atoms): 8 s on one shared H100.", "rev-vdW-DF2 force constants of an adsorbate by finite differences in our DFT code (94 atoms): 879 s on 16 vCPUs (Intel Xeon)."]}